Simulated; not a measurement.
{"formula": "Ni3Al", "space_group": "Pm-3m", "property": "magnetic ground state among collinear orders", "method": {"name": "r²SCAN", "program": "dft", "known_error": "On metals of V to Ni other than oxides and halides in our tests, it told rightly whether a magnet has a net moment or is an antiferromagnet in 82 of 96, made strong magnets' net moments 14% too large on average, and gave moments to 13 of 22 that have no magnetic order."}, "notes": ["The moments are spins alone, and a site's is that within a sphere whose radius is about 0.4 of its atom's shortest bond.", "Moments that are too large can reverse the polarisation's sign, as they do in iron.", "In our tests r²SCAN made most magnetic metals' net moments too large, a few by over half. A weak moment can be several times too large, and even a large one may not be real."], "caution": "Some of these results are doubtful; see the notes after them.", "values": {"magnetic_order": "ferromagnetic", "kind_of_order_is_decided_in_this_method": true, "net_moment_μB_per_formula_unit": 0.9, "magnetisation_T": 0.24, "site_moments_μB": {"Ni": 0.36, "Al": -0.03}, "spin_polarisation_at_fermi_level_percent": -60, "list_of_orders": [{"order": "parallel spins", "energy_meV_per_magnetic_atom": 0}, {"order": "spins opposed in 1/4 of the Ni–Ni pairs at 2.49 Å (0.2 μB on Ni)", "energy_meV_per_magnetic_atom": 23}, {"order": "no moments", "energy_meV_per_magnetic_atom": 28}]}, "measured": ["The measured magnetic order is ferromagnetic, at low temperature (quoted by Niklowitz et al., arXiv:cond-mat/0411451, 2004).", "The measured net moment is 0.225 μB per formula unit, at a low temperature (quoted by Niklowitz et al., arXiv:cond-mat/0411451, 2004).", "A real order can be non-collinear, or repeat over a longer distance than any of the few arrangements that are calculated.", "A measured moment includes the orbital part, which a calculation without spin–orbit coupling leaves out.", "Measured: ordered moment 0.075 μB (cubic Cu3Au type (L1_2), for Ni, magnetisation).", "Measured: saturation moment per atom 0.0575 μB (L12).", "Measured: saturation moment per atom 0.0563 μB (magnetization measurement)."], "structure": {"cell": {"a": 3.526}, "sites": [["Ni", "3c", 0, 0.5, 0.5], ["Al", "1a", 0, 0, 0]], "relaxed_in": "r²SCAN", "starting_structure": "a calculated one from the Materials Project"}, "ground_state": {"method": "r²SCAN", "program": "dft", "energy_above_hull_meV_per_atom": 0}, "notes_on_the_results": {"notes": ["By their coarse meshes of k-points, the list's energies can be several meV off.", "The polarisation is averaged over about 0.1 eV, and is negative since it favours the minority spin.", "This is the lowest state found from eight collinear starts. The list's distances and energies, per Ni, are from rougher runs with fewer k-points, on the structure relaxed from parallel spins. With the two compared states relaxed and with the full k-points, the best other state lies 27 meV per Ni higher. An order that turns over less often, as with two layers up and two down, lies closer to parallel spins, at +23 meV per Ni in the rougher runs, but isn't counted as the best other state."]}}